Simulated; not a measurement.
{"formula": "RhZn6", "space_group": "Cmmm", "property": "orbital make-up of the electronic states", "method": {"name": "r²SCAN, with Löwdin's projections of the states", "program": "our DFT code", "known_error": "In our tests on 61 crystals, our DFT code and VASP agreed within 0.05 eV on a centre and 1 point on a share nine times in ten, but another choice of orbitals often changes a share by 10 to 60% of itself, and typically moves a centre by 0.1 eV, or by 0.3 for an early metal's d and 0.7 for a metal's p."}, "notes": ["Our DFT code projects the states on free atoms' orbitals, made orthogonal by Löwdin's method, and our own script averages over energy, so counts and shares are approximate.", "A shell's centre is the mean energy of the middle 80% of its filled states, over all its element's atoms, and its marks are the means around their 10% and 90% points. Its count includes its share of the bonds, so a formally empty shell has one too.", "In our tests against measurement (in arXiv:1505.05245 and arXiv:2007.11150), r²SCAN put the d states of Zn and Cd 1.6 to 3.2 eV too high.", "Energies are from the Fermi level, and states are counted down to −12 eV, or −17 for Zn 3d. A shell may have gaps between its marks, so its centre is a mean and needn't be a level. Weight in a distant band can pull a mark far out, and the centre too.", "Densities of states are of both spins, and are converged to about 5%, except beside narrow peaks and in dips. Those at the Fermi level are averaged over about 0.1 eV, so beside a steep edge they take in its tail."], "caution": "Some of these results are doubtful; see the notes after them.", "values": {"filled_shells": {"Rh 4d": {"electrons_per_atom": 8.9, "centre_eV": -2.55, "lower_mark_eV": -5.0, "upper_mark_eV": -1.2}, "Zn 3d": {"electrons_per_atom": 10.0, "centre_eV": -7.56, "lower_mark_eV": -8.2, "upper_mark_eV": -7.0}}, "states_at_the_fermi_level_per_eV_per_atom": 0.34, "mean_states_per_eV_per_atom_in_ranges_from_the_fermi_level": {"−1.5 to 0 eV": 0.36, "−0.3 to 0 eV": 0.35, "0 to 0.3 eV": 0.31, "0 to 1.5 eV": 0.24}, "shares_at_the_fermi_level_percent": {"Rh 4d": 22, "Zn 3d": 2, "the rest": 76}, "states_at_the_fermi_level_per_eV_per_atom_of_its_element": {"Rh 4d": 0.53, "Zn 3d": 0.008}}, "structure": {"cell": {"a": 6.524, "b": 7.987, "c": 3.962}, "sites": [["Rh", "2a", 0, 0, 0], ["Zn", "4e", 0.25, 0.25, 0], ["Zn", "4h", 0.3, 0, 0.5], ["Zn", "4j", 0, 0.2139, 0.5]], "relaxed_in": "r²SCAN", "starting_structure": "a calculated one, made by putting other elements into a structure from the Materials Project or the Crystallography Open Database and relaxing it with the learned potential PET-OMat"}, "ground_state": {"method": "r²SCAN", "program": "our DFT code", "energy_above_hull_meV_per_atom": 40, "magnetic_order": "none"}, "notes_on_the_results": {"notes": ["Within 1.5 eV of the Fermi level the density of states, per eV and atom and averaged over about 0.1 eV, is highest (0.54) at the lower end of that range. Within 1.5 eV of the Fermi level it is lowest (0.16) at the upper end of that range.", "The rest of the states lies in shells that aren't named, such as most elements' outer s, or in no orbital, as between the atoms. At the Fermi level it is so large that the named shells are a poor description. Most metals' empty p shells aren't projected on, so their neighbours' counts and shares take in part of that weight."]}, "run_times": {"this_property": ["Our DFT code, r²SCAN single point with density of states (7 atoms, 441 k-points, 2,873-point k-mesh for the density of states): 13 s on 16 vCPUs (AMD EPYC)."]}}